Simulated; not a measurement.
{"formula": "HgAl2TeSe3", "space_group": "P1", "property": "orbital make-up of the electronic states", "method": {"name": "r²SCAN+rVV10, with Löwdin's projections of the states", "program": "our DFT code", "known_error": "In our tests on 61 crystals, our DFT code and VASP agreed within 0.05 eV on a centre and 1 point on a share nine times in ten, but another choice of orbitals often changes a share by 10 to 60% of itself, and typically moves a centre by 0.1 eV, or by 0.3 for an early metal's d and 0.7 for a metal's p."}, "notes": ["Our DFT code projects the states on free atoms' orbitals, made orthogonal by Löwdin's method, and our own script averages over energy, so counts and shares are approximate.", "A shell's centre is the mean energy of the middle 80% of its filled states, over all its element's atoms, and its marks are the means around their 10% and 90% points. Its count includes its share of the bonds, so a formally empty shell has one too.", "Energies are from the valence-band top, and states are counted down to −17 eV. A shell may have gaps between its marks, so its centre is a mean and needn't be a level. Weight in a distant band can pull a mark far out, and the centre too.", "The shares of the highest filled and the lowest empty state are means over any states that are degenerate with them. Those within 0.3 eV can differ, since a flatter band nearby can outweigh that state.", "These states are calculated without spin–orbit coupling, which would split Hg 5d, Se 4p and Te 5p.", "The remaining notes are on the crystal's structure and ground state.", "The gap in r²SCAN+rVV10 is typically 20 to 30% too narrow, by our tests.", "With spin–orbit coupling a gap in r²SCAN+rVV10 is usually too narrow, so it needn't be nearer the real one than the gap without."], "caution": "Some of these results are doubtful; see the notes after them.", "structure": {"cell": {"a": 5.852, "b": 5.915, "c": 6.811, "alpha": 114.11, "beta": 114.37, "gamma": 91.34}, "sites": [["Hg", "1a", 0, 0, 0], ["Al", "1a", 0.2392, 0.737, 0.4954], ["Al", "1a", 0.4991, 0.5194, 0.0155], ["Te", "1a", 0.6056, 0.1471, 0.7153], ["Se", "1a", 0.1328, 0.5971, 0.739], ["Se", "1a", 0.4052, 0.4097, 0.2806], ["Se", "1a", 0.871, 0.8688, 0.2816]], "relaxed_in": "r²SCAN+rVV10", "starting_structure": "a calculated one from the Open Quantum Materials Database"}, "values": {"filled_shells": {"Hg 5d": {"electrons_per_atom": 10.0, "centre_eV": -6.35, "lower_mark_eV": -6.6, "upper_mark_eV": -5.3}, "Al 3p": {"electrons_per_atom": 1.7, "centre_eV": null, "lower_mark_eV": null, "upper_mark_eV": -1.3}, "Te 5s": {"electrons_per_atom": 1.7, "centre_eV": -10.46, "lower_mark_eV": -10.8, "upper_mark_eV": -5.6}, "Te 5p": {"electrons_per_atom": 4.5, "centre_eV": -1.79, "lower_mark_eV": -4.9, "upper_mark_eV": -0.3}, "Se 4p": {"electrons_per_atom": 4.7, "centre_eV": -2.32, "lower_mark_eV": -5.2, "upper_mark_eV": -0.5}}, "shares_within_0.3_eV_of_the_valence_band_top_percent": {"Se 4p": 49, "Te 5p": 40, "Al 3p": 3, "Hg 5d": 2, "Te 5s": 1, "the rest": 4}, "shares_within_0.3_eV_of_the_conduction_band_bottom_percent": {"Se 4p": 20, "Te 5p": 9, "Al 3p": 5, "Te 5s": 3, "the rest": 64}, "shares_of_the_highest_filled_state_percent": {"Se 4p": 55, "Te 5p": 35, "Al 3p": 3, "Hg 5d": 3, "Te 5s": 1, "the rest": 3}, "shares_of_the_lowest_empty_state_percent": {"Se 4p": 18, "Te 5p": 9, "Te 5s": 4, "Al 3p": 1, "the rest": 69}}, "ground_state": {"method": "r²SCAN+rVV10", "program": "our DFT code", "energy_above_hull_meV_per_atom": 43, "magnetic_order": "none"}, "notes_on_the_results": {"notes": ["Part of Al 3p lies far down, among the s bands, which pull its lower mark down to −12.7 eV, and can pull its centre too, which comes out at −5.34 eV, so neither is given as a value.", "The rest of the states lies in shells that aren't named, such as most elements' outer s, or in no orbital, as between the atoms. At the conduction-band bottom it is so large that the named shells are a poor description. Most metals' empty p shells aren't projected on, so their neighbours' counts and shares take in part of that weight."]}, "run_times": {"this_property": ["Our DFT code, r²SCAN+rVV10 single point with density of states (7 atoms, 5×5×5 k-mesh, 1,210-point k-mesh for the density of states): 36 s on 16 vCPUs (AMD EPYC)."]}}